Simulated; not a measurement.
{"formula": "SrMgAgAu", "space_group": "R3m", "property": "plasma frequency and Fermi velocity", "method": {"name": "r²SCAN", "program": "The DFT code and BoltzTraP2 26.3.1", "known_error": "In our tests on 28 metals, its plasma frequencies missed the measured ones by 13% in the median and were mostly too high, most of all in the magnets Fe and FeSn, at 1.7 and 2.6 times the measured."}, "notes": ["BoltzTraP2 interpolated the bands from 208 irreducible k-points. The sums over the Fermi surface are at 300 K, without spin–orbit coupling. The plasma frequency is Drude's, unscreened. All electrons are taken to have one mean free path λ, which isn't calculated. Correlations that make electrons heavier are left out."], "values": {"plasma_frequency_eV": 5.63, "rms_fermi_velocity_1e5_m_per_s": 8.37, "resistivity_times_mean_free_path_1e-16_ohm_m2": 13.8, "lowest_plasma_frequency_eV": 3.92, "highest_plasma_frequency_eV": 6.32, "resistivity_times_mean_free_path_along_best_axis_1e-16_ohm_m2": 11.3, "resistivity_times_mean_free_path_along_worst_axis_1e-16_ohm_m2": 24.2}, "structure": {"cell": {"a": 4.709, "c": 15.874}, "sites": [["Sr", "3a", 0, 0, 0], ["Mg", "3a", 0, 0, 0.4939], ["Ag", "3a", 0, 0, 0.2029], ["Au", "3a", 0, 0, 0.7977]], "relaxed_in": "r²SCAN", "starting_structure": "a calculated one from the Alexandria database"}, "ground_state": {"method": "r²SCAN", "program": "dft", "energy_above_hull_meV_per_atom": 38, "magnetic_order": "none"}, "notes_on_the_results": {"notes": ["The plasma frequency is 6.32 eV in the ab plane and 3.92 along c, with a root mean square of 5.63. On their own k-mesh, these sums have 0.44 states per eV and atom at the Fermi level.", "The resistivity times λ is 11.3 × 10⁻¹⁶ Ω m² in the ab plane and 24.2 along c, with a harmonic mean of 13.8."]}, "run_times": {"this_property": ["r²SCAN single point with band energies, 3 runs (4 atoms, 675 k-points): from 15 s (bands at 80 k-points) to 56 s (bands at 208 k-points) on 4 vCPUs (Intel Xeon), summing to 1.7 min.", "BoltzTraP2, band interpolation and Boltzmann transport, 2 runs (4 atoms, 4 bands): 11 s (80 irreducible k-points) and 11 s (208 irreducible k-points) on 4 vCPUs (AMD EPYC).", "Together these used 8.2 vCPU-minutes."]}}